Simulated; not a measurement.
{"formula": "Na4CeAc3S8", "space_group": "R-3m", "property": "band gap", "method": {"name": "HSE06, without phonons or spin–orbit coupling", "program": "dft", "known_error": "We have no test on such magnets, and in our tests on 44 magnetic insulators of 3d metals HSE06 missed the measured gap by 0.7 eV on average."}, "notes": ["Whether the gap is direct is left open, since the calculated cell is nearly 4 copies of a smaller one, whose bands it folds together.", "Spin–orbit coupling, which is left out, splits a partly filled f shell, and may change this gap markedly.", "The remaining notes are on the crystal's structure and ground state.", "r²SCAN leaves the 4f electron of trivalent Ce at the Fermi level, which can make an insulator a metal. A partly filled 4f shell has several states in r²SCAN, and a calculation can end in one that is up to 0.1 eV per atom above the lowest.", "r²SCAN+rVV10 can choose the wrong magnetic order, or give one to a crystal that really has none."], "caution": "The crystal's structure or ground state is in some doubt; see the notes after the results.", "structure": {"cell": {"a": 8.6, "c": 19.739}, "sites": [["Na", "3a", 0, 0, 0], ["Na", "9e", 0.5, 0, 0], ["Ce", "3b", 0, 0, 0.5], ["Ac", "9d", 0.5, 0, 0.5], ["S", "6c", 0, 0, 0.2491], ["S", "18h", 0.1621, 0.8379, 0.5807]], "relaxed_in": "r²SCAN+rVV10", "starting_structure": "a calculated one from the Alexandria database"}, "values": {"band_gap_eV": 3.2, "gap_type": null, "least_direct_gap_eV": null, "band_gap_with_spin_orbit_eV": null}, "ground_state": {"method": "r²SCAN+rVV10", "program": "dft", "energy_above_hull_meV_per_atom": 10, "band_gap_eV": 1.03, "band_gap_with_spin_orbit_eV": 0.99, "magnetic_order": "ferromagnetic", "kind_of_order_is_decided_in_this_method": false}, "notes_on_the_results": {"notes": ["HSE06 with spin–orbit coupling isn't set up here for magnets. The change that the coupling makes in r²SCAN+rVV10 would leave a gap of 3.15 eV, but what it does to this partly filled shell there needn't hold in HSE06.", "The remaining notes are on the crystal's structure and ground state.", "The magnetic order is undecided, since the lowest states are too close to rank with confidence. The spins lie 8.2 Å or more apart and hardly couple, so they would be paramagnetic at all but the lowest temperatures."]}, "run_times": {"this_property": ["HSE06 single point with band energies (16 atoms, 16 k-points, bands at 3 k-points, spin-polarised): 3.4 min on 32 vCPUs (Intel Xeon)."]}}